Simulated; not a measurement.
{"material": "amorphous Si₂₃As₁₇Te₆₀", "nominal_atomic_percent": {"As": 17.0, "Si": 23.0, "Te": 60.0}, "how_its_cells_were_made": "A learned potential (a NEP) cooled 6 melts of about 100 atoms (starting temperature 1200 K) at 0.7 K/ps, under 0.3 GPa, and another, PET-MAD, annealed them. VASP, in r²SCAN+rVV10 without spin, then relaxed each glass's atoms and volume at 0 K. The melts were cooled under a load, which was chosen to bring six trial glasses near their measured densities. So fast a quench leaves more disorder than a real glass has, and the composition may really crystallise or unmix.", "cell": "Number 4 of 6. One cell's values scatter about the glass's.", "atoms_in_the_cell": {"As": 18, "Si": 24, "Te": 62}, "structure": {"method": "A learned potential's quench, last relaxed in r²SCAN+rVV10 by our DFT code.", "cubic_cell_side_angstrom": 15.268, "positions_angstrom": {"As": [[12.66, 8.22, 10.5], [4.35, 5.82, 7.53], [0.71, 8.39, 12.79], [3.09, 1.96, 7.9], [9.11, 1.37, 12.49], [12.38, 7.97, 14.45], [13.44, 10.87, 2.21], [12.21, 1.34, 1.73], [1.34, 9.67, 4.09], [11.42, 0.75, 13.19], [6.49, 9.45, 6.49], [2.9, 0.35, 10.08], [8.2, 12.72, 5.41], [8.58, 15.13, 6.0], [11.68, 2.59, 14.93], [6.97, 6.34, 4.75], [13.23, 13.3, 2.81], [4.78, 10.68, 5.14]], "Si": [[11.8, 3.05, 8.46], [5.8, 10.9, 13.0], [7.63, 0.07, 3.83], [8.38, 3.73, 2.31], [7.05, 5.7, 2.42], [14.39, 2.32, 1.99], [14.66, 8.58, 14.76], [7.25, 11.6, 7.27], [5.4, 6.11, 10.98], [4.1, 1.37, 13.63], [6.11, 9.16, 1.0], [5.39, 14.87, 12.85], [12.82, 6.79, 12.38], [9.81, 5.48, 7.51], [0.02, 12.17, 9.64], [1.52, 14.88, 1.19], [10.9, 12.75, 3.04], [4.88, 14.52, 6.06], [9.43, 7.18, 11.03], [9.26, 5.73, 5.26], [14.49, 5.4, 1.32], [12.96, 14.79, 8.67], [14.54, 9.5, 11.22], [12.97, 14.54, 0.78]], "Te": [[5.81, 3.26, 13.62], [3.08, 5.26, 3.85], [3.4, 1.26, 0.76], [9.11, 7.64, 8.57], [10.6, 9.34, 11.7], [0.89, 3.21, 7.67], [11.04, 13.54, 9.76], [14.13, 12.88, 7.52], [12.34, 5.27, 7.38], [9.27, 3.33, 8.72], [4.72, 5.02, 1.63], [1.41, 12.3, 4.3], [6.53, 2.1, 2.86], [12.12, 6.13, 0.98], [9.23, 14.46, 2.09], [15.06, 14.83, 14.61], [7.21, 11.43, 1.18], [4.74, 8.69, 3.05], [12.39, 1.18, 6.88], [10.92, 5.2, 11.83], [15.2, 5.95, 12.22], [3.98, 5.17, 12.82], [8.17, 11.02, 13.89], [7.64, 15.04, 13.99], [2.11, 5.46, 8.96], [14.26, 4.29, 3.57], [2.48, 15.2, 6.41], [0.63, 0.74, 3.26], [14.61, 11.06, 15.14], [9.19, 3.53, 15.2], [13.88, 11.89, 11.73], [8.27, 11.57, 9.54], [3.8, 7.85, 10.15], [10.51, 7.87, 4.73], [5.94, 10.21, 10.55], [2.88, 9.04, 6.17], [0.77, 7.38, 1.25], [7.38, 6.76, 12.42], [10.83, 10.64, 1.64], [5.5, 15.22, 10.37], [11.22, 13.69, 14.44], [5.97, 4.48, 9.12], [14.54, 0.51, 10.35], [4.58, 9.05, 14.26], [0.77, 9.79, 9.15], [2.15, 1.83, 12.1], [6.44, 0.96, 7.05], [4.5, 3.84, 5.74], [7.85, 8.78, 4.22], [8.07, 7.48, 0.93], [5.44, 14.01, 3.67], [9.14, 0.22, 10.1], [4.85, 12.43, 7.52], [12.98, 2.84, 10.72], [4.3, 12.8, 13.74], [0.28, 7.27, 6.91], [14.31, 9.14, 5.24], [0.03, 3.45, 15.18], [10.17, 3.7, 4.07], [2.28, 12.95, 10.23], [10.77, 12.31, 5.55], [2.57, 12.63, 1.81]]}}, "density": {"method": "The volume that VASP's r²SCAN+rVV10 gave after the learned potential's quench.", "known_error": "It was about 4% under the measured density in 32 chalcogenide glasses and films.", "g_per_cm3": 4.63}, "thermal_conductivity": {"method": "Calculated by the harmonic theory of Allen and Feldman, in r²SCAN+rVV10 without spin, by our plane-wave PAW DFT code. That relaxed the cell's atoms again at its volume, to 0.003 eV/Å, and found its force constants by perturbation theory, at 300 eV and Γ. They were interpolated to 4×4×4 wavevectors. The long-ranged forces of the Born charges are left out in this cell, and the levels there are smeared by 0.05 eV. A mode's diffusivity sums its couplings to the others by the heat flux, and we gave that sum's delta function a Gaussian's standard deviation of 0.32 meV, which is four spacings of the lower half of the modes. The modes have Bose–Einstein statistics, and the structure is frozen at every temperature. Anharmonicity, the long free paths of sound waves, any electrons' heat and a film's interfaces are left out.", "known_error": "It usually reads low, and it failed its check on changes. For about 35 chalcogenide glasses and films at room temperature, it gave a median of about 0.75 of the measured value, and 0.6 to 1.15 for eight in ten. Most bulk selenides read about 0.7, as did Ge₂Sb₂Te₅, the best-measured film, while one laboratory's films and two Te-rich glasses mostly read high. It followed the changes among bulk Ge–Ga–Se glasses, but among like tellurides it did worse than assuming none. Other temperatures are unchecked, and many such glasses soften or crystallise below 600 K.", "at_300_k_w_per_m_k": 0.126, "along_x_y_and_z_at_300_k_w_per_m_k": [0.114, 0.155, 0.11], "by_temperature_w_per_m_k": {"100 K": 0.117, "150 K": 0.122, "200 K": 0.124, "250 K": 0.125, "300 K": 0.126, "400 K": 0.127, "500 K": 0.127, "600 K": 0.128}, "notes_on_the_results": {"cautions": ["Its response to a field was very uneven, or off by over 10% by the program's estimate, so it was run again without the field."]}}, "run_times": ["r²SCAN+rVV10 relaxation, perturbation theory with a field and Allen–Feldman sums in our DFT code (104 atoms): 3,071 s on 16 vCPUs (AMD EPYC).", "r²SCAN+rVV10 relaxation, perturbation theory and Allen–Feldman sums in our DFT code (104 atoms): 2,597 s on 16 vCPUs (AMD EPYC)."]}